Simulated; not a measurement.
{"formula": "TaVRu", "space_group": "P4/nmm", "property": "magnetic ground state among collinear orders", "method": {"name": "r²SCAN", "program": "dft", "known_error": "On metals of V to Ni other than oxides and halides in our tests, it told rightly whether a magnet has a net moment or is an antiferromagnet in 82 of 96, made strong magnets' net moments 14% too large on average, and gave moments to 13 of 22 that have no magnetic order. Its competing phases and elements may have used any of our builds. Put on one zero, their energies agreed within 0.13 meV per atom in nine of ten, but about one magnetic run in fifty ended in another state."}, "notes": ["The moments are spins alone, and a site's is that within a sphere whose radius is about 0.4 of its atom's shortest bond.", "The values with spin–orbit coupling rest on a further run, with no atom moved and the spins started along c. All the others leave it out.", "The polarisation is averaged over about 0.1 eV.", "Moments that are too large can reverse the polarisation's sign, as they do in iron.", "In our tests r²SCAN made most magnetic metals' net moments too large, a few by over half. A weak moment can be several times too large, and even a large one may not be real."], "caution": "Some of these results are doubtful; see the notes after them.", "values": {"magnetic_order": "ferromagnetic", "kind_of_order_is_decided_in_this_method": false, "net_moment_μB_per_formula_unit": 0.37, "magnetisation_T": 0.097, "site_moments_μB": {"V": 0.36, "Ru": -0.04}, "spin_polarisation_at_fermi_level_percent": 36, "with_spin_orbit": {"sizes_of_spin_moments_μB": {"V": 0.35}, "net_spin_moment_μB_per_formula_unit": 0.36}, "without_it_on_the_same_k_points": {"sizes_of_spin_moments_μB": {"V": 0.36}, "net_spin_moment_μB_per_formula_unit": 0.37}, "list_of_orders": [{"order": "parallel spins", "energy_meV_per_magnetic_atom": 0}, {"order": "spins opposed in none of the V–V pairs at 2.57 Å, none at 3.08 Å and all at 8.40 Å", "energy_meV_per_magnetic_atom": 7.1}, {"order": "spins opposed in half of the V–V pairs at 2.57 Å, half at 3.08 Å and half at 8.40 Å", "energy_meV_per_magnetic_atom": 9.0}, {"order": "spins opposed in half of the V–V pairs at 2.57 Å, all at 3.08 Å and half at 8.40 Å (0.2 μB on V)", "energy_meV_per_magnetic_atom": 9.8}]}, "structure": {"origin_choice": 2, "cell": {"a": 3.074, "c": 9.482}, "sites": [["Ta", "2c", 0.25, 0.25, 0.0971], ["V", "2c", 0.25, 0.25, 0.428], ["Ru", "2c", 0.25, 0.25, 0.736]], "relaxed_in": "r²SCAN", "starting_structure": "a calculated one from the Alexandria database"}, "ground_state": {"method": "r²SCAN", "program": "dft", "energy_above_hull_meV_per_atom": 56}, "notes_on_the_results": {"notes": ["By their coarse meshes of k-points, the list's energies can be several meV off.", "The magnetic order is undecided, since the lowest states are too close to rank with confidence. One of them has opposed spins and no net moment, and the values are for another. DFT often gives a metal weak moments that the real one lacks, so this one's may not be real.", "This is the lowest state found from seven collinear starts. The list's distances and energies, per V, are from rougher runs with fewer k-points, on the structure relaxed from parallel spins. With the two compared states relaxed and with the full k-points, the best other state lies 2.0 meV per V higher. The list leaves out the state without moments, which lies at +10.5."]}}